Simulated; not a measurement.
{"formula": "Pd12Al3Bi", "space_group": "P4/mmm", "property": "optical response and colour of a metal", "method": {"name": "r²SCAN", "program": "dft", "known_error": "In our tests on 21 metals, its reflectance near 633 nm missed the measured one by 4 percentage points in the median, but by 19 to 28 in copper, TiN and AuAl₂, and in an earlier test by 38 in VN."}, "notes": ["The spectrum is that of independent particles, without local fields or spin–orbit coupling. The free electrons' damping isn't calculated, but taken as 0.1 eV. The transitions between bands are smeared by 0.1 eV, and their lifetimes, which would smooth peaks and dips, are left out.", "A reflectance is a flat surface's at normal incidence, and the colour is that of its mirror reflection in daylight. They and ε are means over polarisations. The film is free-standing and has that mean ε, and the sunlight is AM1.5G. The sphere is far smaller than the wavelength, and a value for a range is a mean over photon energy.", "The lowest plasmon is taken as the first energy at which ε₁ rises through zero with an ε₂ under 2, or under 5 if that zero is sharp."], "structure": {"cell": {"a": 3.947, "c": 15.589}, "sites": [["Pd", "1a", 0, 0, 0], ["Pd", "1b", 0, 0, 0.5], ["Pd", "2g", 0, 0, 0.2422], ["Pd", "4i", 0, 0.5, 0.1206], ["Pd", "4i", 0, 0.5, 0.3618], ["Al", "1c", 0.5, 0.5, 0], ["Al", "2h", 0.5, 0.5, 0.2385], ["Bi", "1d", 0.5, 0.5, 0.5]], "relaxed_in": "r²SCAN", "starting_structure": "a guess, made by putting other elements into a known structure and scaling its cell"}, "values": {"unscreened_plasma_energy_of_free_electrons_eV": 3.47, "least_unscreened_plasma_energy_over_polarisations_eV": 3.06, "polarisation_of_plasmon_and_onset": "across c", "lowest_plasmon_eV": null, "interband_onset_eV": null, "reflectance_percent": {"450 nm": 63, "550 nm": 62, "633 nm": 64, "650 nm": 64}, "permittivity_at_633_nm": {"ε1": -5.8, "ε2": 30}, "interband_ε2": {"0.5 eV": 52, "0.75 eV": 37, "1 eV": 31, "1.25 eV": 39, "1.5 eV": 42, "2 eV": 29, "3 eV": 13, "5 eV": 5.7}, "plasmonic_quality_−ε1/ε2_at_633_nm": 0.19, "colour_CIELAB": {"L*": 83, "a*": 0, "b*": -1, "C*": 1}, "sunlight_absorbed_by_an_opaque_piece_percent": 37, "daylight_through_a_10_nm_film_percent": 16, "width_of_hyperbolic_range_eV": 0.0, "absorption_of_a_small_sphere_in_water_um2_per_um3": {"400 to 700 nm": 12, "700 to 1350 nm": 3.5}, "mean_interband_ε2_from_800_to_2500_nm": 38}, "ground_state": {"method": "r²SCAN", "program": "dft", "energy_above_hull_meV_per_atom": 34, "magnetic_order": "none"}, "notes_on_the_results": {"notes": ["The free electrons' plasma energy is 3.47 eV (3.7 across c and 3.1 along c). The plasmon is given for light polarised across c, where the crystal conducts best. That polarisation's ε₁ first rises through zero at 0.76 eV, but with an ε₂ of 39 that is too damped to count as a plasmon. That polarisation has no plasmon up to 24 eV.", "Up to 8 eV, the mean ε₂ of the transitions between bands has a local peak of 44 at 1.4 eV. For light polarised across c, the ε₂ of the transitions between bands is already over 1 at 0.3 eV, the lowest energy that is looked at, so no onset is given.", "At 633 nm, depending on the polarisation, it reflects 64% across c and 62% along c, a contrast of 2 points.", "The absorption of a small sphere of it in water has no strong, clear peak between 0.5 and 5 eV, but rises to 84 μm² per μm³ by 5 eV. The sphere's plasmon needs ε₁ near −3.5 and a small ε₂.", "From 6.91 eV to 7.36 eV, ε₁ is negative for one polarisation and positive for another, and that is the widest of several such stretches. But to count as hyperbolic it has to be larger in size than ε₂ in both, and no such range is 0.05 eV wide. Within that stretch it comes nearest at 6.96 eV, where ε is −0.09 + 3.9i across c and 0.08 + 3.8i along c."]}, "run_times": {"this_property": ["r²SCAN single point with independent-particle optics (16 atoms, 256 k-points, 128-point k-mesh for the optics, 256 bands, k·p interpolation between the k-points): 2.4 min on 4 vCPUs (AMD EPYC)."]}}